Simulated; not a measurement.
{"material": "amorphous Sr₂Y₂O₅ on GaN", "family": "amorphous insulators on GaN and silicon carbide", "design": {"channel": "GaN", "host": "Y", "guest": "Sr", "share": 0.5, "nitrogen": 0}, "what": "one periodic stack of amorphous Sr₂Y₂O₅ and GaN(0001), with two interfaces", "formula": "Ga120Sr24Y24H18N120O69", "method": "Quenched from the melt with the learned potential PET-MAD, and partly relaxed in r²SCAN with the channel's inner planes held. The barriers use this stack's line-up, HSE06 edges for the channel, and dielectric-dependent PBE0 edges for the vibrating glass. The channel is two mirrored halves, whose backs are capped with hydrogen and face each other across a gap.", "check_against_measurements": {"summary": "Barriers for holes were compared with 18 photoemission values from three groups, mostly of simple oxides on GaN. A change of insulator within one group's values was 0.63 eV off, against 1.03 eV for predicting no change, but among the metal oxides alone it was hardly better than predicting no change. Barriers for electrons failed the same check (1.6 eV off, no better than no change), and oxynitrides, the interface's own dipole and the other properties are unchecked.", "properties": {"barrier for holes": {"bar": "missed, with an error in a change of 0.63 eV, where 0.5 was allowed and predicting no change gives 1.03", "least_change_taken_as_resolved": "0.65 eV"}}, "failed": {"barrier for electrons": "an error in a change of 1.63 eV, against a bar of 0.50 and 1.60 for predicting no change"}}, "known_limit": "Against 12 measured cases on GaN and SiC, ten of this method's conduction edges were within about 0.8 eV, as often high as low. MgO's was about 3 eV too low, and that of an oxide of Al and Ti 1.5 eV too high. So a change in the barrier for electrons between insulators was no better than predicting none.", "caveats": ["By our own rule, a cell is partly crystallised if its cations' strongest Bragg peak is over half a perfect crystal's. Glassy ones have 0.15 to 0.4 of it, and some lie between.", "The hybrid's gaps of these glasses can miss those of real films by about 2 eV either way. Silica's is 9.9 eV against a measured 8.9 (Afanas'ev and Stesmans, 2000), and MgO's barriers on GaN are 2.3 eV for holes and 0.1 for electrons, against a measured 1.2 and 2.8 (Supardan and colleagues, 2019)."], "quench_ps": 13.8, "partly_crystallised": false, "strongest_bragg_peak_of_the_cations": 0.333, "barriers_ev": {"electrons": 1.618, "holes": 0.335}, "r2scan_gap_at_one_k_point_ev": 1.87, "largest_force_left_ev_angstrom": 0.583, "structure_from_learned_potential": {"lattice_angstrom": [[9.567, 5.524, 0.0], [-9.567, 5.524, 0.0], [0.0, 0.0, 50.613]], "sites_fractional": [["Ga", 0.0133, 0.5031, 0.5565], ["Ga", 0.1713, 0.8412, 0.5564], ["Ga", 0.9847, 0.9896, 0.5564], ["Ga", 0.1605, 0.3269, 0.5572], ["Ga", 0.3341, 0.6734, 0.5462], ["Ga", 0.3369, 0.17, 0.5461], ["Ga", 0.4989, 0.4985, 0.5587], ["Ga", 0.6512, 0.8265, 0.5535], ["Ga", 0.5028, 0.0116, 0.5558], ["Ga", 0.6743, 0.3407, 0.5582], ["Ga", 0.8333, 0.6663, 0.547], ["Ga", 0.8334, 0.1666, 0.557], ["N", 0.1675, 0.6752, 0.5407], ["N", 0.334, 0.0019, 0.5405], ["N", 0.1617, 0.1607, 0.5428], ["N", 0.3314, 0.5004, 0.5433], ["N", 0.4968, 0.8437, 0.5396], ["N", 0.5059, 0.3385, 0.5424], ["N", 0.6624, 0.6619, 0.5419], ["N", 0.8242, 0.9955, 0.5422], ["N", 0.6724, 0.1754, 0.5426], ["N", 0.8421, 0.5025, 0.5425], ["N", 0.001, 0.8344, 0.5415], ["N", 0.0001, 0.3312, 0.5425], ["Ga", 0.1641, 0.6674, 0.5023], ["Ga", 0.3338, 0.9977, 0.5022], ["Ga", 0.1635, 0.1658, 0.5029], ["Ga", 0.3328, 0.4973, 0.5034], ["Ga", 0.5014, 0.8369, 0.5016], ["Ga", 0.5043, 0.3367, 0.503], ["Ga", 0.6643, 0.666, 0.5026], ["Ga", 0.8324, 0.0006, 0.5037], ["Ga", 0.6682, 0.1681, 0.5042], ["Ga", 0.8344, 0.4975, 0.5031], ["Ga", 0.0024, 0.8357, 0.5026], ["Ga", 0.9993, 0.3325, 0.504], ["N", 0.0, 0.5, 0.4904], ["N", 0.1667, 0.8333, 0.4904], ["N", 0.0, 0.0, 0.4904], ["N", 0.1667, 0.3333, 0.4904], ["N", 0.3333, 0.6667, 0.4904], ["N", 0.3333, 0.1667, 0.4904], ["N", 0.5, 0.5, 0.4904], ["N", 0.6667, 0.8333, 0.4904], ["N", 0.5, 0.0, 0.4904], ["N", 0.6667, 0.3333, 0.4904], ["N", 0.8333, 0.6667, 0.4904], ["N", 0.8333, 0.1667, 0.4904], ["Ga", 0.0, 0.5, 0.4517], ["Ga", 0.1667, 0.8333, 0.4517], ["Ga", 0.0, 0.0, 0.4517], ["Ga", 0.1667, 0.3333, 0.4517], ["Ga", 0.3333, 0.6667, 0.4517], ["Ga", 0.3333, 0.1667, 0.4517], ["Ga", 0.5, 0.5, 0.4517], ["Ga", 0.6667, 0.8333, 0.4517], ["Ga", 0.5, 0.0, 0.4517], ["Ga", 0.6667, 0.3333, 0.4517], ["Ga", 0.8333, 0.6667, 0.4517], ["Ga", 0.8333, 0.1667, 0.4517], ["N", 0.1667, 0.6667, 0.4391], ["N", 0.3333, 1.0, 0.4391], ["N", 0.1667, 0.1667, 0.4391], ["N", 0.3333, 0.5, 0.4391], ["N", 0.5, 0.8333, 0.4391], ["N", 0.5, 0.3333, 0.4391], ["N", 0.6667, 0.6667, 0.4391], ["N", 0.8333, 1.0, 0.4391], ["N", 0.6667, 0.1667, 0.4391], ["N", 0.8333, 0.5, 0.4391], ["N", 0.0, 0.8333, 0.4391], ["N", 1.0, 0.3333, 0.4391], ["Ga", 0.1667, 0.6667, 0.4004], ["Ga", 0.3333, 1.0, 0.4004], ["Ga", 0.1667, 0.1667, 0.4004], ["Ga", 0.3333, 0.5, 0.4004], ["Ga", 0.5, 0.8333, 0.4004], ["Ga", 0.5, 0.3333, 0.4004], ["Ga", 0.6667, 0.6667, 0.4004], ["Ga", 0.8333, 1.0, 0.4004], ["Ga", 0.6667, 0.1667, 0.4004], ["Ga", 0.8333, 0.5, 0.4004], ["Ga", 0.0, 0.8333, 0.4004], ["Ga", 1.0, 0.3333, 0.4004], ["N", 0.0, 0.5, 0.3878], ["N", 0.1667, 0.8333, 0.3878], ["N", 0.0, 0.0, 0.3878], ["N", 0.1667, 0.3333, 0.3878], ["N", 0.3333, 0.6667, 0.3878], ["N", 0.3333, 0.1667, 0.3878], ["N", 0.5, 0.5, 0.3878], ["N", 0.6667, 0.8333, 0.3878], ["N", 0.5, 0.0, 0.3878], ["N", 0.6667, 0.3333, 0.3878], ["N", 0.8333, 0.6667, 0.3878], ["N", 0.8333, 0.1667, 0.3878], ["Ga", 0.0, 0.5, 0.3491], ["Ga", 0.1667, 0.8333, 0.3491], ["Ga", 0.0, 0.0, 0.3491], ["Ga", 0.1667, 0.3333, 0.3491], ["Ga", 0.3333, 0.6667, 0.3491], ["Ga", 0.3333, 0.1667, 0.3491], ["Ga", 0.5, 0.5, 0.3491], ["Ga", 0.6667, 0.8333, 0.3491], ["Ga", 0.5, 0.0, 0.3491], ["Ga", 0.6667, 0.3333, 0.3491], ["Ga", 0.8333, 0.6667, 0.3491], ["Ga", 0.8333, 0.1667, 0.3491], ["N", 0.1667, 0.6667, 0.3364], ["N", 0.3333, 1.0, 0.3364], ["N", 0.1667, 0.1667, 0.3364], ["N", 0.3333, 0.5, 0.3364], ["N", 0.5, 0.8333, 0.3364], ["N", 0.5, 0.3333, 0.3364], ["N", 0.6667, 0.6667, 0.3364], ["N", 0.8333, 1.0, 0.3364], ["N", 0.6667, 0.1667, 0.3364], ["N", 0.8333, 0.5, 0.3364], ["N", 0.0, 0.8333, 0.3364], ["N", 1.0, 0.3333, 0.3364], ["H", 0.3333, 1.0, 0.3163], ["H", 0.1667, 0.1667, 0.3163], ["H", 0.3333, 0.5, 0.3163], ["H", 0.5, 0.8333, 0.3163], ["H", 0.6667, 0.6667, 0.3163], ["H", 0.6667, 0.1667, 0.3163], ["H", 0.8333, 0.5, 0.3163], ["H", 0.0, 0.8333, 0.3163], ["H", 1.0, 0.3333, 0.3163], ["Ga", 1.0, 0.499, 0.9984], ["Ga", 0.1615, 0.8388, 0.9947], ["Ga", 0.0015, 0.0008, 0.9996], ["Ga", 0.1718, 0.3302, 0.9991], ["Ga", 0.3266, 0.6662, 0.9984], ["Ga", 0.3415, 0.1745, 0.9978], ["Ga", 0.5055, 0.513, 0.0003], ["Ga", 0.6746, 0.8379, 0.0], ["Ga", 0.4984, 0.9967, 0.007], ["Ga", 0.6714, 0.3303, 0.9968], ["Ga", 0.8319, 0.6619, 0.9996], ["Ga", 0.8358, 0.1689, 0.011], ["N", 0.1632, 0.6725, 0.0109], ["N", 0.3336, 0.0025, 0.0111], ["N", 0.1716, 0.1651, 0.0123], ["N", 0.3309, 0.5023, 0.0126], ["N", 0.4998, 0.8297, 0.0121], ["N", 0.5081, 0.3406, 0.0109], ["N", 0.6724, 0.6732, 0.0136], ["N", 0.8375, 0.0024, 0.0146], ["N", 0.6648, 0.1642, 0.0143], ["N", 0.8331, 0.4945, 0.0122], ["N", 0.9984, 0.833, 0.0119], ["N", 0.0059, 0.335, 0.013], ["Ga", 0.1661, 0.6685, 0.0499], ["Ga", 0.3297, 0.9998, 0.0511], ["Ga", 0.1674, 0.1665, 0.0508], ["Ga", 0.3332, 0.5005, 0.051], ["Ga", 0.4996, 0.8301, 0.0518], ["Ga", 0.5013, 0.3346, 0.0501], ["Ga", 0.6678, 0.6667, 0.0515], ["Ga", 0.8341, 0.9968, 0.0529], ["Ga", 0.665, 0.1683, 0.0535], ["Ga", 0.8333, 0.4994, 0.0506], ["Ga", 1.0, 0.8326, 0.0504], ["Ga", 0.0052, 0.338, 0.0523], ["N", 0.0, 0.5, 0.064], ["N", 0.1667, 0.8333, 0.064], ["N", 0.0, 0.0, 0.064], ["N", 0.1667, 0.3333, 0.064], ["N", 0.3333, 0.6667, 0.064], ["N", 0.3333, 0.1667, 0.064], ["N", 0.5, 0.5, 0.064], ["N", 0.6667, 0.8333, 0.064], ["N", 0.5, 0.0, 0.064], ["N", 0.6667, 0.3333, 0.064], ["N", 0.8333, 0.6667, 0.064], ["N", 0.8333, 0.1667, 0.064], ["Ga", 0.0, 0.5, 0.1026], ["Ga", 0.1667, 0.8333, 0.1026], ["Ga", 0.0, 0.0, 0.1026], ["Ga", 0.1667, 0.3333, 0.1026], ["Ga", 0.3333, 0.6667, 0.1026], ["Ga", 0.3333, 0.1667, 0.1026], ["Ga", 0.5, 0.5, 0.1026], ["Ga", 0.6667, 0.8333, 0.1026], ["Ga", 0.5, 0.0, 0.1026], ["Ga", 0.6667, 0.3333, 0.1026], ["Ga", 0.8333, 0.6667, 0.1026], ["Ga", 0.8333, 0.1667, 0.1026], ["N", 0.1667, 0.6667, 0.1153], ["N", 0.3333, 1.0, 0.1153], ["N", 0.1667, 0.1667, 0.1153], ["N", 0.3333, 0.5, 0.1153], ["N", 0.5, 0.8333, 0.1153], ["N", 0.5, 0.3333, 0.1153], ["N", 0.6667, 0.6667, 0.1153], ["N", 0.8333, 1.0, 0.1153], ["N", 0.6667, 0.1667, 0.1153], ["N", 0.8333, 0.5, 0.1153], ["N", 0.0, 0.8333, 0.1153], ["N", 1.0, 0.3333, 0.1153], ["Ga", 0.1667, 0.6667, 0.1539], ["Ga", 0.3333, 1.0, 0.1539], ["Ga", 0.1667, 0.1667, 0.1539], ["Ga", 0.3333, 0.5, 0.1539], ["Ga", 0.5, 0.8333, 0.1539], ["Ga", 0.5, 0.3333, 0.1539], ["Ga", 0.6667, 0.6667, 0.1539], ["Ga", 0.8333, 1.0, 0.1539], ["Ga", 0.6667, 0.1667, 0.1539], ["Ga", 0.8333, 0.5, 0.1539], ["Ga", 0.0, 0.8333, 0.1539], ["Ga", 1.0, 0.3333, 0.1539], ["N", 0.0, 0.5, 0.1666], ["N", 0.1667, 0.8333, 0.1666], ["N", 0.0, 0.0, 0.1666], ["N", 0.1667, 0.3333, 0.1666], ["N", 0.3333, 0.6667, 0.1666], ["N", 0.3333, 0.1667, 0.1666], ["N", 0.5, 0.5, 0.1666], ["N", 0.6667, 0.8333, 0.1666], ["N", 0.5, 0.0, 0.1666], ["N", 0.6667, 0.3333, 0.1666], ["N", 0.8333, 0.6667, 0.1666], ["N", 0.8333, 0.1667, 0.1666], ["Ga", 0.0, 0.5, 0.2053], ["Ga", 0.1667, 0.8333, 0.2053], ["Ga", 0.0, 0.0, 0.2053], ["Ga", 0.1667, 0.3333, 0.2053], ["Ga", 0.3333, 0.6667, 0.2053], ["Ga", 0.3333, 0.1667, 0.2053], ["Ga", 0.5, 0.5, 0.2053], ["Ga", 0.6667, 0.8333, 0.2053], ["Ga", 0.5, 0.0, 0.2053], ["Ga", 0.6667, 0.3333, 0.2053], ["Ga", 0.8333, 0.6667, 0.2053], ["Ga", 0.8333, 0.1667, 0.2053], ["N", 0.1667, 0.6667, 0.2179], ["N", 0.3333, 1.0, 0.2179], ["N", 0.1667, 0.1667, 0.2179], ["N", 0.3333, 0.5, 0.2179], ["N", 0.5, 0.8333, 0.2179], ["N", 0.5, 0.3333, 0.2179], ["N", 0.6667, 0.6667, 0.2179], ["N", 0.8333, 1.0, 0.2179], ["N", 0.6667, 0.1667, 0.2179], ["N", 0.8333, 0.5, 0.2179], ["N", 0.0, 0.8333, 0.2179], ["N", 1.0, 0.3333, 0.2179], ["H", 0.3333, 1.0, 0.2381], ["H", 0.1667, 0.1667, 0.2381], ["H", 0.3333, 0.5, 0.2381], ["H", 0.5, 0.8333, 0.2381], ["H", 0.6667, 0.6667, 0.2381], ["H", 0.6667, 0.1667, 0.2381], ["H", 0.8333, 0.5, 0.2381], ["H", 0.0, 0.8333, 0.2381], ["H", 1.0, 0.3333, 0.2381], ["O", 0.5133, 0.9282, 0.9223], ["Y", 0.7425, 0.9163, 0.6115], ["Y", 0.3562, 0.2209, 0.879], ["Y", 0.4371, 0.4795, 0.7305], ["Sr", 0.9587, 0.8532, 0.6624], ["O", 0.4875, 0.1788, 0.6461], ["O", 0.8269, 0.934, 0.8478], ["O", 0.7039, 0.6169, 0.8032], ["Y", 0.6211, 0.7145, 0.8311], ["O", 0.165, 0.1624, 0.8548], ["O", 0.101, 0.1247, 0.6465], ["Sr", 0.6443, 0.1494, 0.6788], ["Y", 0.3035, 0.5936, 0.8759], ["O", 0.2703, 0.7659, 0.8704], ["Y", 0.7002, 0.7229, 0.7692], ["Sr", 0.957, 0.6855, 0.8046], ["Sr", 0.0018, 0.6645, 0.6141], ["O", 0.6315, 0.9882, 0.6365], ["O", 0.175, 0.4623, 0.6441], ["Y", 0.2593, 0.3599, 0.828], ["O", 0.8759, 0.3987, 0.768], ["O", 0.5075, 0.5653, 0.9659], ["O", 0.1822, 0.3183, 0.9628], ["O", 0.3638, 0.198, 0.9614], ["O", 0.4902, 0.6706, 0.7547], ["Sr", 0.3806, 0.9259, 0.6297], ["O", 0.5913, 0.0955, 0.7543], ["O", 0.9813, 0.0024, 0.9073], ["O", 0.4594, 0.1385, 0.8544], ["O", 0.488, 0.8986, 0.6897], ["O", 0.943, 0.7146, 0.907], ["Y", 0.3552, 0.7105, 0.7872], ["O", 0.2888, 0.0449, 0.908], ["Sr", 0.0901, 0.5465, 0.7424], ["O", 0.1171, 0.5418, 0.9051], ["O", 0.7542, 0.6504, 0.8595], ["O", 0.4744, 0.4718, 0.5935], ["O", 0.6913, 0.771, 0.9134], ["Y", 0.5207, 0.755, 0.9406], ["Y", 0.6719, 0.3392, 0.753], ["Sr", 0.8401, 0.485, 0.9347], ["O", 0.5614, 0.2433, 0.7926], ["Y", 0.9701, 0.3832, 0.805], ["Sr", 0.1371, 0.2052, 0.7502], ["Sr", 0.6328, 0.3915, 0.8306], ["O", 0.1626, 0.3016, 0.5927], ["O", 0.1342, 0.4078, 0.8539], ["O", 0.7984, 0.7902, 0.7004], ["Y", 0.745, 0.5483, 0.698], ["O", 0.856, 0.1889, 0.9041], ["O", 0.8186, 0.6395, 0.9639], ["Y", 0.1633, 0.0803, 0.9373], ["Y", 0.9404, 0.8551, 0.8723], ["O", 0.7326, 0.7612, 0.638], ["O", 0.3899, 0.5616, 0.9152], ["Sr", 0.3106, 0.5484, 0.6062], ["O", 0.1813, 0.8705, 0.5915], ["O", 0.0924, 0.246, 0.7969], ["O", 0.5454, 0.378, 0.9103], ["Y", 0.8636, 0.8132, 0.9384], ["Sr", 0.3558, 0.0526, 0.7616], ["Y", 0.5939, 0.5815, 0.8886], ["Sr", 0.5147, 0.1419, 0.931], ["Y", 0.303, 0.9275, 0.8438], ["O", 0.9813, 0.0109, 0.9639], ["O", 0.6638, 0.8743, 0.7966], ["O", 0.4456, 0.4259, 0.8564], ["O", 0.5037, 0.0533, 0.59], ["O", 0.7023, 0.3406, 0.7093], ["O", 0.0731, 0.8276, 0.8431], ["Y", 0.6826, 0.1987, 0.6163], ["Sr", 0.6244, 0.4904, 0.6296], ["O", 0.2227, 0.2742, 0.9109], ["O", 0.3793, 0.2757, 0.7462], ["O", 0.6825, 0.5535, 0.7425], ["O", 0.2121, 0.4159, 0.7291], ["O", 0.0815, 0.5334, 0.5898], ["Y", 0.8998, 0.0308, 0.8092], ["Sr", 0.6705, 0.96, 0.8845], ["O", 0.001, 0.4654, 0.9631], ["O", 0.3942, 0.5875, 0.8166], ["O", 0.8131, 0.1642, 0.8146], ["O", 0.8315, 0.1542, 0.5934], ["Sr", 0.846, 0.128, 0.948], ["O", 0.9978, 0.6471, 0.7094], ["Y", 0.1763, 0.4868, 0.9406], ["O", 0.8329, 0.5726, 0.6563], ["Sr", 0.008, 0.5126, 0.6694], ["O", 0.5271, 0.7218, 0.8681], ["O", 0.9551, 0.9613, 0.5917], ["O", 0.515, 0.4944, 0.6886], ["Sr", 0.596, 0.7582, 0.6744], ["O", 0.3144, 0.6814, 0.962], ["Sr", 0.2275, 0.8081, 0.9199], ["Y", 0.0257, 0.2654, 0.6292], ["Y", 0.045, 0.215, 0.8843], ["O", 0.391, 0.9101, 0.8059], ["O", 0.1503, 0.7855, 0.6513], ["Sr", 0.9817, 0.8366, 0.7301], ["O", 0.702, 0.8825, 0.9651], ["O", 0.6889, 0.2799, 0.9632], ["O", 0.5747, 0.7795, 0.5863], ["O", 0.852, 0.283, 0.6476], ["Sr", 0.5355, 0.8862, 0.7336], ["Sr", 0.0008, 0.5911, 0.8689], ["Sr", 0.3072, 0.2177, 0.6788], ["O", 0.1807, 0.0183, 0.7091], ["Sr", 0.1963, 0.0995, 0.6069], ["O", 0.8831, 0.4779, 0.8296], ["Sr", 0.2471, 0.8428, 0.6973], ["Y", 0.6112, 0.0777, 0.7971], ["O", 0.9305, 0.9014, 0.7741], ["Y", 0.4072, 0.3934, 0.9399], ["O", 0.1581, 0.8847, 0.96], ["O", 0.2987, 0.808, 0.7464], ["O", 0.7113, 0.3862, 0.5932], ["O", 0.1355, 0.5944, 0.7907]]}, "structure_after_r2scan": {"lattice_angstrom": [[9.567, 5.524, 0.0], [-9.567, 5.524, 0.0], [0.0, 0.0, 50.613]], "sites_fractional": [["Ga", 0.0195, 0.505, 0.5542], ["Ga", 0.1645, 0.8351, 0.556], ["Ga", 0.9817, 0.9883, 0.5568], ["Ga", 0.1602, 0.3249, 0.5583], ["Ga", 0.3132, 0.6606, 0.5524], ["Ga", 0.3342, 0.1684, 0.5471], ["Ga", 0.4965, 0.4943, 0.5578], ["Ga", 0.6406, 0.8181, 0.5533], ["Ga", 0.4966, 0.0033, 0.5559], ["Ga", 0.6736, 0.3359, 0.5581], ["Ga", 0.8324, 0.6655, 0.5479], ["Ga", 0.8291, 0.1615, 0.5573], ["N", 0.1619, 0.6762, 0.5385], ["N", 0.33, 0.9998, 0.5411], ["N", 0.1588, 0.1587, 0.5429], ["N", 0.3284, 0.4963, 0.5436], ["N", 0.4827, 0.8311, 0.5408], ["N", 0.5053, 0.3343, 0.5422], ["N", 0.6607, 0.6589, 0.5417], ["N", 0.818, 0.99, 0.5426], ["N", 0.6679, 0.169, 0.5428], ["N", 0.8417, 0.5008, 0.5431], ["N", 0.9974, 0.8343, 0.5414], ["N", 0.9971, 0.3263, 0.5429], ["Ga", 0.1663, 0.6683, 0.5016], ["Ga", 0.3333, 0.9976, 0.5027], ["Ga", 0.1634, 0.1659, 0.5033], ["Ga", 0.3324, 0.499, 0.5042], ["Ga", 0.4972, 0.8338, 0.5029], ["Ga", 0.5035, 0.3358, 0.5032], ["Ga", 0.6643, 0.6658, 0.5027], ["Ga", 0.8312, 0.9995, 0.5041], ["Ga", 0.6674, 0.167, 0.5044], ["Ga", 0.8347, 0.4979, 0.5033], ["Ga", 0.0021, 0.8356, 0.5029], ["Ga", 0.9992, 0.3313, 0.5042], ["N", 0.0, 0.5, 0.4904], ["N", 0.1667, 0.8333, 0.4904], ["N", 0.0, 0.0, 0.4904], ["N", 0.1667, 0.3333, 0.4904], ["N", 0.3333, 0.6667, 0.4904], ["N", 0.3333, 0.1667, 0.4904], ["N", 0.5, 0.5, 0.4904], ["N", 0.6667, 0.8333, 0.4904], ["N", 0.5, 0.0, 0.4904], ["N", 0.6667, 0.3333, 0.4904], ["N", 0.8333, 0.6667, 0.4904], ["N", 0.8333, 0.1667, 0.4904], ["Ga", 0.0, 0.5, 0.4517], ["Ga", 0.1667, 0.8333, 0.4517], ["Ga", 0.0, 0.0, 0.4517], ["Ga", 0.1667, 0.3333, 0.4517], ["Ga", 0.3333, 0.6667, 0.4517], ["Ga", 0.3333, 0.1667, 0.4517], ["Ga", 0.5, 0.5, 0.4517], ["Ga", 0.6667, 0.8333, 0.4517], ["Ga", 0.5, 0.0, 0.4517], ["Ga", 0.6667, 0.3333, 0.4517], ["Ga", 0.8333, 0.6667, 0.4517], ["Ga", 0.8333, 0.1667, 0.4517], ["N", 0.1667, 0.6667, 0.4391], ["N", 0.3333, 1.0, 0.4391], ["N", 0.1667, 0.1667, 0.4391], ["N", 0.3333, 0.5, 0.4391], ["N", 0.5, 0.8333, 0.4391], ["N", 0.5, 0.3333, 0.4391], ["N", 0.6667, 0.6667, 0.4391], ["N", 0.8333, 1.0, 0.4391], ["N", 0.6667, 0.1667, 0.4391], ["N", 0.8333, 0.5, 0.4391], ["N", 0.0, 0.8333, 0.4391], ["N", 1.0, 0.3333, 0.4391], ["Ga", 0.1667, 0.6667, 0.4004], ["Ga", 0.3333, 1.0, 0.4004], ["Ga", 0.1667, 0.1667, 0.4004], ["Ga", 0.3333, 0.5, 0.4004], ["Ga", 0.5, 0.8333, 0.4004], ["Ga", 0.5, 0.3333, 0.4004], ["Ga", 0.6667, 0.6667, 0.4004], ["Ga", 0.8333, 1.0, 0.4004], ["Ga", 0.6667, 0.1667, 0.4004], ["Ga", 0.8333, 0.5, 0.4004], ["Ga", 0.0, 0.8333, 0.4004], ["Ga", 1.0, 0.3333, 0.4004], ["N", 0.0, 0.5, 0.3878], ["N", 0.1667, 0.8333, 0.3878], ["N", 0.0, 0.0, 0.3878], ["N", 0.1667, 0.3333, 0.3878], ["N", 0.3333, 0.6667, 0.3878], ["N", 0.3333, 0.1667, 0.3878], ["N", 0.5, 0.5, 0.3878], ["N", 0.6667, 0.8333, 0.3878], ["N", 0.5, 0.0, 0.3878], ["N", 0.6667, 0.3333, 0.3878], ["N", 0.8333, 0.6667, 0.3878], ["N", 0.8333, 0.1667, 0.3878], ["Ga", 0.0, 0.5, 0.3491], ["Ga", 0.1667, 0.8333, 0.3491], ["Ga", 0.0, 0.0, 0.3491], ["Ga", 0.1667, 0.3333, 0.3491], ["Ga", 0.3333, 0.6667, 0.3491], ["Ga", 0.3333, 0.1667, 0.3491], ["Ga", 0.5, 0.5, 0.3491], ["Ga", 0.6667, 0.8333, 0.3491], ["Ga", 0.5, 0.0, 0.3491], ["Ga", 0.6667, 0.3333, 0.3491], ["Ga", 0.8333, 0.6667, 0.3491], ["Ga", 0.8333, 0.1667, 0.3491], ["N", 0.1667, 0.6667, 0.3364], ["N", 0.3333, 1.0, 0.3364], ["N", 0.1667, 0.1667, 0.3364], ["N", 0.3333, 0.5, 0.3364], ["N", 0.5, 0.8333, 0.3364], ["N", 0.5, 0.3333, 0.3364], ["N", 0.6667, 0.6667, 0.3364], ["N", 0.8333, 1.0, 0.3364], ["N", 0.6667, 0.1667, 0.3364], ["N", 0.8333, 0.5, 0.3364], ["N", 0.0, 0.8333, 0.3364], ["N", 1.0, 0.3333, 0.3364], ["H", 0.3333, 1.0, 0.3163], ["H", 0.1667, 0.1667, 0.3163], ["H", 0.3333, 0.5, 0.3163], ["H", 0.5, 0.8333, 0.3163], ["H", 0.6667, 0.6667, 0.3163], ["H", 0.6667, 0.1667, 0.3163], ["H", 0.8333, 0.5, 0.3163], ["H", 0.0, 0.8333, 0.3163], ["H", 1.0, 0.3333, 0.3163], ["Ga", 0.9998, 0.4985, 0.9988], ["Ga", 0.1639, 0.8377, 0.9947], ["Ga", 0.0031, 1.0, 0.9991], ["Ga", 0.1726, 0.3305, 0.9988], ["Ga", 0.3274, 0.6658, 0.9986], ["Ga", 0.3425, 0.1749, 0.9974], ["Ga", 0.5064, 0.512, 0.9994], ["Ga", 0.6752, 0.8374, 0.9997], ["Ga", 0.4995, 0.9977, 0.0066], ["Ga", 0.6715, 0.3308, 0.997], ["Ga", 0.8345, 0.6637, 0.9991], ["Ga", 0.8365, 0.1695, 0.0104], ["N", 0.1642, 0.6716, 0.0112], ["N", 0.3345, 0.003, 0.0113], ["N", 0.1724, 0.1653, 0.0121], ["N", 0.3328, 0.5022, 0.0124], ["N", 0.501, 0.8305, 0.0121], ["N", 0.5084, 0.3407, 0.0111], ["N", 0.6732, 0.6729, 0.0132], ["N", 0.8385, 0.0027, 0.0141], ["N", 0.6659, 0.1649, 0.0146], ["N", 0.8335, 0.4955, 0.0123], ["N", 0.001, 0.8334, 0.0119], ["N", 0.0069, 0.3349, 0.0133], ["Ga", 0.1661, 0.6685, 0.0499], ["Ga", 0.3298, 1.0, 0.0508], ["Ga", 0.1675, 0.1665, 0.0505], ["Ga", 0.3335, 0.5003, 0.0507], ["Ga", 0.4997, 0.8303, 0.0514], ["Ga", 0.5012, 0.3348, 0.0499], ["Ga", 0.6678, 0.6666, 0.0511], ["Ga", 0.8344, 0.9971, 0.0524], ["Ga", 0.6651, 0.1683, 0.0533], ["Ga", 0.8332, 0.4997, 0.0505], ["Ga", 0.0002, 0.8326, 0.0502], ["Ga", 0.0052, 0.3378, 0.0521], ["N", 0.0, 0.5, 0.064], ["N", 0.1667, 0.8333, 0.064], ["N", 0.0, 0.0, 0.064], ["N", 0.1667, 0.3333, 0.064], ["N", 0.3333, 0.6667, 0.064], ["N", 0.3333, 0.1667, 0.064], ["N", 0.5, 0.5, 0.064], ["N", 0.6667, 0.8333, 0.064], ["N", 0.5, 0.0, 0.064], ["N", 0.6667, 0.3333, 0.064], ["N", 0.8333, 0.6667, 0.064], ["N", 0.8333, 0.1667, 0.064], ["Ga", 0.0, 0.5, 0.1026], ["Ga", 0.1667, 0.8333, 0.1026], ["Ga", 0.0, 0.0, 0.1026], ["Ga", 0.1667, 0.3333, 0.1026], ["Ga", 0.3333, 0.6667, 0.1026], ["Ga", 0.3333, 0.1667, 0.1026], ["Ga", 0.5, 0.5, 0.1026], ["Ga", 0.6667, 0.8333, 0.1026], ["Ga", 0.5, 0.0, 0.1026], ["Ga", 0.6667, 0.3333, 0.1026], ["Ga", 0.8333, 0.6667, 0.1026], ["Ga", 0.8333, 0.1667, 0.1026], ["N", 0.1667, 0.6667, 0.1153], ["N", 0.3333, 1.0, 0.1153], ["N", 0.1667, 0.1667, 0.1153], ["N", 0.3333, 0.5, 0.1153], ["N", 0.5, 0.8333, 0.1153], ["N", 0.5, 0.3333, 0.1153], ["N", 0.6667, 0.6667, 0.1153], ["N", 0.8333, 1.0, 0.1153], ["N", 0.6667, 0.1667, 0.1153], ["N", 0.8333, 0.5, 0.1153], ["N", 0.0, 0.8333, 0.1153], ["N", 1.0, 0.3333, 0.1153], ["Ga", 0.1667, 0.6667, 0.1539], ["Ga", 0.3333, 1.0, 0.1539], ["Ga", 0.1667, 0.1667, 0.1539], ["Ga", 0.3333, 0.5, 0.1539], ["Ga", 0.5, 0.8333, 0.1539], ["Ga", 0.5, 0.3333, 0.1539], ["Ga", 0.6667, 0.6667, 0.1539], ["Ga", 0.8333, 1.0, 0.1539], ["Ga", 0.6667, 0.1667, 0.1539], ["Ga", 0.8333, 0.5, 0.1539], ["Ga", 0.0, 0.8333, 0.1539], ["Ga", 1.0, 0.3333, 0.1539], ["N", 0.0, 0.5, 0.1666], ["N", 0.1667, 0.8333, 0.1666], ["N", 0.0, 0.0, 0.1666], ["N", 0.1667, 0.3333, 0.1666], ["N", 0.3333, 0.6667, 0.1666], ["N", 0.3333, 0.1667, 0.1666], ["N", 0.5, 0.5, 0.1666], ["N", 0.6667, 0.8333, 0.1666], ["N", 0.5, 0.0, 0.1666], ["N", 0.6667, 0.3333, 0.1666], ["N", 0.8333, 0.6667, 0.1666], ["N", 0.8333, 0.1667, 0.1666], ["Ga", 0.0, 0.5, 0.2053], ["Ga", 0.1667, 0.8333, 0.2053], ["Ga", 0.0, 0.0, 0.2053], ["Ga", 0.1667, 0.3333, 0.2053], ["Ga", 0.3333, 0.6667, 0.2053], ["Ga", 0.3333, 0.1667, 0.2053], ["Ga", 0.5, 0.5, 0.2053], ["Ga", 0.6667, 0.8333, 0.2053], ["Ga", 0.5, 0.0, 0.2053], ["Ga", 0.6667, 0.3333, 0.2053], ["Ga", 0.8333, 0.6667, 0.2053], ["Ga", 0.8333, 0.1667, 0.2053], ["N", 0.1667, 0.6667, 0.2179], ["N", 0.3333, 1.0, 0.2179], ["N", 0.1667, 0.1667, 0.2179], ["N", 0.3333, 0.5, 0.2179], ["N", 0.5, 0.8333, 0.2179], ["N", 0.5, 0.3333, 0.2179], ["N", 0.6667, 0.6667, 0.2179], ["N", 0.8333, 1.0, 0.2179], ["N", 0.6667, 0.1667, 0.2179], ["N", 0.8333, 0.5, 0.2179], ["N", 0.0, 0.8333, 0.2179], ["N", 1.0, 0.3333, 0.2179], ["H", 0.3333, 1.0, 0.2381], ["H", 0.1667, 0.1667, 0.2381], ["H", 0.3333, 0.5, 0.2381], ["H", 0.5, 0.8333, 0.2381], ["H", 0.6667, 0.6667, 0.2381], ["H", 0.6667, 0.1667, 0.2381], ["H", 0.8333, 0.5, 0.2381], ["H", 0.0, 0.8333, 0.2381], ["H", 1.0, 0.3333, 0.2381], ["O", 0.5052, 0.92, 0.9223], ["Y", 0.7358, 0.9003, 0.6107], ["Y", 0.3611, 0.216, 0.8787], ["Y", 0.4151, 0.4641, 0.728], ["Sr", 0.943, 0.8314, 0.6601], ["O", 0.4907, 0.1577, 0.6461], ["O", 0.8688, 0.9933, 0.8544], ["O", 0.6655, 0.5679, 0.8003], ["Y", 0.5645, 0.6497, 0.8285], ["O", 0.1747, 0.1447, 0.8546], ["O", 0.0995, 0.1264, 0.6483], ["Sr", 0.6261, 0.1162, 0.6799], ["Y", 0.2932, 0.5774, 0.8766], ["O", 0.2661, 0.7545, 0.8691], ["Y", 0.6765, 0.6954, 0.7692], ["Sr", 0.9246, 0.6635, 0.8066], ["Sr", 0.0378, 0.6279, 0.6192], ["O", 0.6243, 0.9611, 0.6372], ["O", 0.1248, 0.4687, 0.6399], ["Y", 0.2352, 0.33, 0.8288], ["O", 0.8424, 0.3649, 0.7672], ["O", 0.509, 0.5583, 0.9648], ["O", 0.1773, 0.3179, 0.9627], ["O", 0.3658, 0.1985, 0.9614], ["O", 0.4695, 0.648, 0.7544], ["Sr", 0.3806, 0.9078, 0.6308], ["O", 0.5669, 0.0697, 0.7476], ["O", 0.99, 0.9776, 0.9078], ["O", 0.4552, 0.1228, 0.8533], ["O", 0.4551, 0.863, 0.6863], ["O", 0.8737, 0.6732, 0.9028], ["Y", 0.3188, 0.6835, 0.7856], ["O", 0.3011, 0.0428, 0.908], ["Sr", 0.0559, 0.5231, 0.7427], ["O", 0.1082, 0.5483, 0.9066], ["O", 0.7513, 0.6704, 0.8528], ["O", 0.4802, 0.459, 0.5925], ["O", 0.6792, 0.7712, 0.9118], ["Y", 0.517, 0.7483, 0.9402], ["Y", 0.6476, 0.3158, 0.7497], ["Sr", 0.8379, 0.4844, 0.9347], ["O", 0.5274, 0.2086, 0.7876], ["Y", 0.9426, 0.358, 0.804], ["Sr", 0.1207, 0.1951, 0.7523], ["Sr", 0.6091, 0.3485, 0.827], ["O", 0.1613, 0.2913, 0.5937], ["O", 0.1239, 0.3817, 0.8572], ["O", 0.7831, 0.7725, 0.6979], ["Y", 0.727, 0.537, 0.697], ["O", 0.8506, 0.1666, 0.9052], ["O", 0.8285, 0.646, 0.9637], ["Y", 0.1671, 0.0677, 0.9368], ["Y", 0.9363, 0.8491, 0.8703], ["O", 0.7206, 0.7387, 0.6358], ["O", 0.3762, 0.5546, 0.916], ["Sr", 0.3222, 0.5293, 0.6087], ["O", 0.1654, 0.8416, 0.5914], ["O", 0.0635, 0.2207, 0.7984], ["O", 0.5447, 0.3761, 0.909], ["Y", 0.8514, 0.8088, 0.9367], ["Sr", 0.3264, 0.0238, 0.7549], ["Y", 0.6163, 0.5853, 0.8868], ["Sr", 0.5248, 0.1449, 0.9299], ["Y", 0.2932, 0.9144, 0.8424], ["O", 0.9828, 0.0039, 0.9635], ["O", 0.6437, 0.8361, 0.7997], ["O", 0.4509, 0.4207, 0.8532], ["O", 0.4961, 0.0355, 0.5906], ["O", 0.709, 0.3321, 0.7059], ["O", 0.0634, 0.8081, 0.8429], ["Y", 0.6698, 0.1788, 0.617], ["Sr", 0.6336, 0.4802, 0.6278], ["O", 0.2196, 0.2563, 0.91], ["O", 0.3589, 0.256, 0.7394], ["O", 0.6571, 0.5297, 0.7396], ["O", 0.1877, 0.4004, 0.7299], ["O", 0.1509, 0.5563, 0.5826], ["Y", 0.8694, 0.007, 0.8109], ["Sr", 0.6536, 0.9483, 0.8825], ["O", 0.9952, 0.4596, 0.9639], ["O", 0.3479, 0.5489, 0.8142], ["O", 0.7786, 0.1376, 0.8109], ["O", 0.8296, 0.1476, 0.5939], ["Sr", 0.8548, 0.131, 0.949], ["O", 0.9706, 0.6288, 0.7096], ["Y", 0.1702, 0.4865, 0.9409], ["O", 0.8367, 0.5582, 0.6556], ["Sr", 0.9471, 0.4436, 0.6759], ["O", 0.5151, 0.702, 0.8668], ["O", 0.9514, 0.9583, 0.5921], ["O", 0.4992, 0.4815, 0.6865], ["Sr", 0.5864, 0.7457, 0.6715], ["O", 0.314, 0.678, 0.9625], ["Sr", 0.2493, 0.8116, 0.9191], ["Y", 0.0134, 0.2496, 0.6284], ["Y", 0.0275, 0.1783, 0.8828], ["O", 0.3716, 0.8857, 0.804], ["O", 0.1532, 0.8229, 0.6499], ["Sr", 0.9586, 0.8197, 0.73], ["O", 0.7001, 0.8787, 0.9646], ["O", 0.6876, 0.2775, 0.9638], ["O", 0.5646, 0.7637, 0.5864], ["O", 0.8313, 0.2426, 0.649], ["Sr", 0.5039, 0.8495, 0.7305], ["Sr", 0.9924, 0.5764, 0.8684], ["Sr", 0.2995, 0.1834, 0.6816], ["O", 0.1759, 0.987, 0.712], ["Sr", 0.1836, 0.0632, 0.6103], ["O", 0.8615, 0.4513, 0.8304], ["Sr", 0.2145, 0.803, 0.6953], ["Y", 0.5833, 0.0502, 0.7915], ["O", 0.9036, 0.8723, 0.7749], ["Y", 0.4003, 0.3875, 0.9378], ["O", 0.1682, 0.8799, 0.9598], ["O", 0.2751, 0.7743, 0.7454], ["O", 0.7158, 0.3698, 0.5934], ["O", 0.0987, 0.5743, 0.7897]]}, "definitions": "The barrier for holes is the channel's valence edge less the insulator's, and that for electrons is the insulator's conduction edge less the channel's. By our own rule, the glass's valence edge passes over one filled level for every 20 anions, which in oxides usually puts it 0.2 to 0.7 eV under the highest, and with nitrogen can put it further. Its conduction edge passes over up to as many empty levels that are spread over fewer than ten atoms.", "run_times": ["r²SCAN and HSE06 on the channel's crystal (4 atoms): 11 s on 16 vCPUs (Intel Xeon).", "melt, quench and vibrations of the glass with PET-MAD, 6 runs (99 atoms): 1,031 to 2,502 s each on 4 vCPUs (AMD EPYC).", "r²SCAN relaxation of the glass in the DFT code, 6 runs (99 atoms): 324 to 626 s each on 16 vCPUs (AMD EPYC, Intel Xeon).", "levels of the glass in the DFT code, once with HSE06 and twice with dielectric-dependent PBE0, 6 runs (99 atoms): 222 to 485 s each on 16 vCPUs (AMD EPYC, Intel Xeon).", "melt and quench of the insulator on the channel with PET-MAD, 10 runs (285 atoms): 1,212 to 2,802 s each on 16 vCPUs (AMD EPYC).", "r²SCAN relaxation of the stack in the DFT code, 10 runs (375 atoms): 460 to 1,153 s each on 16 vCPUs (AMD EPYC, Intel Xeon)."]}